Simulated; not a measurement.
{"formula": "Y3CBi", "space_group": "P4/mbm", "property": "electric field gradients and quadrupole couplings", "method": {"name": "r²SCAN", "program": "dft", "known_error": "In our tests on 74 crystals, 83 quadrupole couplings of various elements lay typically 10% from the measured ones, and within 25% four times in five, though small ones can be far off."}, "notes": ["The gradients are for atoms at rest. Vzz is the tensor's principal value of largest size. A coupling is the size of eQVzz/h, for the isotope's tabulated quadrupole moment Q (Stone, IAEA, INDC(NDS)-0833, 2021, and for Bi arXiv:2503.19488). A site's number counts its element's sites in the structure's order. The gradients are calculated with harder PAW data than usual, which can change the gradients at elements other than Bi by about a tenth.", "Spin–orbit coupling is left out, which can move the gradients at and beside Bi. In our tests it moved some heavy elements' by next to nothing, and Bi's in Bi₂Se₃ by over half."], "caution": "Some of these results are doubtful; see the notes after them.", "structure": {"cell": {"a": 6.936, "c": 4.938}, "sites": [["Y", "2a", 0, 0, 0], ["Y", "4h", 0.2255, 0.7255, 0.5], ["C", "2b", 0, 0, 0.5], ["Bi", "2d", 0, 0.5, 0]], "relaxed_in": "r²SCAN", "starting_structure": "a calculated one from the Alexandria database"}, "values": {"sites": {"Y1": {"Vzz_1e21_V_per_m2": -24.9, "asymmetry": 0.0}, "Y2": {"Vzz_1e21_V_per_m2": -24.0, "asymmetry": 0.03}, "C": {"Vzz_1e21_V_per_m2": 0.05, "asymmetry": 0.0}, "Bi": {"Vzz_1e21_V_per_m2": 13.8, "asymmetry": 0.4, "Vzz_axis": "at right angles to c", "isotope": "209Bi", "quadrupole_coupling_size_MHz": 141, "highest_NQR_line_MHz": 23.1}}}, "ground_state": {"method": "r²SCAN", "program": "dft", "energy_above_hull_meV_per_atom": 19, "magnetic_order": "none"}, "notes_on_the_results": {"notes": ["By Löwdin's projections, Bi's p orbital along the axis of Vzz holds 1.24 electrons, and the two across it 1.27 each on average. These counts move charge from anions to cations, so they compare only between sites with like neighbours, and to about 0.03 electron. In our tests an imbalance of under 0.2 electron followed the gradient poorly.", "At Y1, Y2 and C, a coarser mesh of k-points may change the gradient by up to a quarter, or by 0.04 × 10²¹ V/m² where it is small.", "The remaining notes are on the crystal's structure and ground state.", "The crystal lies 19 meV per atom above another structure of this formula, one from OQMD in space group Cmmm."]}, "run_times": {"this_property": ["r²SCAN single point with electric field gradients, 2 runs (10 atoms, 800 eV cutoff): 11 s (784 k-points) and 58 s (1,584 k-points) on 16 vCPUs.", "r²SCAN single point (10 atoms, 350 k-points): 31 s on 4 vCPUs (Intel Xeon).", "Together these used 20 vCPU-minutes."]}}